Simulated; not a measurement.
{"formula": "CdAu2O4", "space_group": "I4_1/a", "property": "refractive index and optical absorption", "method": {"name": "r²SCAN by independent particles, moved to HSE06's gap, without excitons, local fields, phonons or spin–orbit coupling", "program": "dft", "known_error": "In our tests on 54 crystals with direct gaps over 1.2 eV, it missed the refractive index measured below the gap by 3% on average, while Abbe numbers were about a quarter too high, and absorption near the edge was often only half the measured."}, "notes": ["If p, d or f levels of Au form a band edge, spin–orbit coupling mixes them, which can brighten a weak or forbidden transition, though not one that parity forbids, and can shrink the spread between polarisations.", "If this gap lies between the filled and the empty d levels of Au, excitations within that shell can absorb light far below it.", "The onsets share the error of HSE06's gap. In our one test on a compound with trivalent Cu, Ag or Au, the mixed-valent AgO, HSE06's gap was a few tenths of an eV narrower than the measured one, though it often overstates other metals' gaps between d levels.", "The remaining notes are on the crystal's structure and ground state.", "The gap of an oxide of Zn, Cd, In or tetravalent Sn in r²SCAN is often half the real one."], "values": {"refractive_index_at_long_wavelengths": 2.51, "electronic_permittivity": 6.31, "refractive_index_at_589_nm": 2.64, "refractive_index_at_589_nm_by_polarisation": {"across c": 2.57, "along c": 2.78}, "birefringence_at_long_wavelengths": 0.183, "birefringence_at_589_nm": 0.207, "abbe_number": 15, "onset_of_direct_absorption_at_1_per_μm_eV": 3.11, "onset_above_band_gap_eV": 0.14, "onset_of_direct_absorption_at_10_per_μm_eV": 4.13, "direct_absorption_at_589_nm_per_μm": 0, "efficiency_of_an_ideal_solar_cell_0.5_μm_thick_by_direct_absorption_percent": 3.5}, "structure": {"origin_choice": 2, "cell": {"a": 5.941, "c": 10.09}, "sites": [["Cd", "4a", 0, 0.25, 0.125], ["Au", "8d", 0, 0, 0.5], ["O", "16f", 0.1634, 0.0482, 0.3281]], "relaxed_in": "r²SCAN", "starting_structure": "a guess, made by putting other elements into another crystal's structure, and relaxing or resizing it with learned potentials"}, "ground_state": {"method": "r²SCAN", "program": "dft", "energy_above_hull_meV_per_atom": 0, "magnetic_order": "none"}, "notes_on_the_results": {"notes": ["Every transition is moved up by 1.23 eV, which makes the least direct gap 2.97 eV, as in HSE06. That is also its band gap.", "The transition across r²SCAN's least direct gap, at Γ, is forbidden or nearly so: its Kane energy 2|p|²/m is under 0.01 eV. The first transition at that point whose mean Kane energy is 1 eV or more lies 2.03 eV higher.", "Some polarisation reaches 1 per μm at 3.07 eV, and at 3.39 eV all of them do, a spread of 0.32 eV. By axis, it is first reached at 3.07 eV across c and 3.39 eV along c.", "Up to 10 eV, the mean ε₂, smoothed by 0.1 eV, has peaks of 15 at 5.0 eV and 6.6 at 7.5 eV.", "Sunlight (AM1.5G) offers 2.0 mA/cm² above the band gap of 2.97 eV, of which a film 500 nm thick on a mirror, with no reflection at its front, absorbs 1.4. With only the radiative loss of a perfect absorber with that gap, a film's efficiency would be 3.5%.", "In hindsight, the test on AgO probably shows no error of HSE06's."]}, "run_times": {"this_property": ["HSE06 single point with band energies (14 atoms, 4×4×4 k-mesh, bands at 2 k-points): 23 s on 16 vCPUs (AMD EPYC).", "r²SCAN single point with independent-particle optics (14 atoms, 5×5×5 k-mesh, 122 bands, k·p interpolation between the k-points): 55 s on 4 vCPUs (Intel Xeon).", "r²SCAN single point with independent-particle optics (14 atoms, 5×5×5 k-mesh, 1 k-point for the optics, 20 empty bands): 17 s on 4 vCPUs (Intel Xeon).", "Together these used 11 vCPU-minutes."]}}